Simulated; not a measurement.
{"material": "ZrIr₃ on GaSb(110)", "family": "metallic compounds on III–V and II–VI semiconductors", "design": {"semiconductor": "GaSb", "face": "(110)", "contact": "ZrIr3"}, "name": "ZrIr₃ on GaSb(110)", "semiconductor": "GaSb", "semiconductor_face": "(110)", "contact": "ZrIr3", "contact_structure": "relaxed from COD 1523584", "contact_space_group": "Pm-3m", "spin": "none, so any magnetic order is left out", "terminating_element": null, "segregated_element": null, "method": "Periodic cells of alternating semiconductor and contact, each with two interfaces and its own orientation of the contact, which takes the strain. The learned potential PET-MAD chose each cell's endings and arrangement. Our DFT code then relaxed all but the semiconductor's middle in r²SCAN (PAW, 480 eV). A barrier joins r²SCAN's Fermi level to the bulk's HSE06 band edges through the electrostatic potential in that middle, with spin–orbit coupling in the valence edge. It and the interface energy are means of the cell's two interfaces. The interface energy is against the bulk semiconductor and the strained contact, whose strain energy is the learned potential's, at the chemical potentials given, which are in the middle of any range that is left free, and against the pure element for any added atoms. That with no reservoir has each cell at the potentials that favour it least, of those that the two crystals allow. A relaxation has settled once its forces are under 0.12 eV/Å and the next step promises under 0.03 eV, or once they are under 0.35 eV/Å and two steps have gained under 0.03 eV.", "check_against_measurements": {"summary": "This method failed its comparison with measurements on such contacts. Against 47 published barriers of cleanly laid contacts on III–V crystals, nearly all pure metals and two on an antimony-covered face, it was 0.30 eV off (root mean square), and 0.19 eV too low on average. The difference between two contacts on one crystal was 0.22 eV off, which is worse than the 0.17 eV of predicting none, though the difference between two semiconductors under one metal did beat that. These compounds, the ordered alloys and interface energies are unchecked. So these values are this method's, and aren't known to be a real contact's.", "properties": {}}, "notes": ["with one cell, the barrier is that of the arrangement found, and another search could give a different one", "every interface is clean and at 0 K; the search lets the outer 3 to 4 Å of each crystal mix, which for a reactive metal can take up most or all of the contact, as that may be only 11 Å thick", "the search is short and can miss the lowest arrangement, and the barriers have no image lowering or band bending", "the k-mesh is shifted to leave out the zone's centre, so states at a band's very edge aren't sampled; a negative barrier means that the Fermi level lies in the band, and its size is rough", "VASP supplied the band edges' small steps from the k-mesh to the true extrema, and the spin–orbit shift"], "electron_barrier_eV": 0.5, "hole_barrier_eV": 0.04, "hse06_band_gap_eV": 0.54, "interface_energy_J_per_m2": 0.58, "interface_energy_with_no_reservoir_J_per_m2": 0.93, "values_are": "means over the cells", "cells_without_a_result": 0, "barrier_standard_error_eV": 0.14, "barrier_standard_error_is": "from the 0.14 eV by which such a contact's cells usually scatter", "chemical_potentials_against_the_elements_eV": {"Ga": -0.23, "Sb": -0.23, "Zr": -1.61, "Ir": -0.54}, "cells": [{"contact_face": "(210)", "contact_strains_percent": [3.4, -1.9], "area_angstrom2": 106.4, "formula": "Ga49Ir64Sb48Zr24", "electron_barrier_eV": 0.5, "hole_barrier_eV": 0.04, "interface_energy_J_per_m2": 0.58, "rough_electron_barriers_at_the_semiconductors_upper_and_lower_faces_from_the_field_in_its_middle_eV": [0.39, 0.6], "depth_of_the_deepest_atom_whose_bonding_differs_from_the_bulks_angstrom": 4.1, "k_mesh": [4, 2, 1], "largest_force_eV_per_angstrom": 0.095, "relaxation_settled": true, "thickest_mixed_layer_angstrom": 1.3, "contact_atoms": 88, "contact_atoms_over_3.6_angstrom_from_the_semiconductors": 48, "structure_from_the_learned_potential": {"lattice_angstrom": [[8.672, 0.0, 0.0], [0.0, 12.264, 0.0], [-4.36, -1.885, 38.735]], "species": ["Ir", "Ir", "Ir", "Ir", "Ir", "Ir", "Zr", "Zr", "Zr", "Ir", "Ir", "Ir", "Ir", "Ir", "Ir", "Ir", "Ir", "Ir", "Ga", "Ir", "Zr", "Zr", "Zr", "Ir", "Ga", "Sb", "Sb", "Ga", "Ga", "Sb", "Ga", "Sb", "Sb", "Sb", "Ga", "Sb", "Ga", "Ga", "Sb", "Sb", "Ga", "Ga", "Sb", "Sb", "Sb", "Ga", "Ga", "Sb", "Sb", "Sb", "Sb", "Ga", "Ga", "Ga", "Ga", "Sb", "Sb", "Sb", "Sb", "Ga", "Ga", "Ga", "Ga", "Sb", "Sb", "Sb", "Sb", "Ga", "Ga", "Ga", "Ga", "Sb", "Sb", "Sb", "Sb", "Ga", "Ga", "Ga", "Ga", "Sb", "Sb", "Sb", "Sb", "Ga", "Ga", "Ga", "Ga", "Sb", "Sb", "Sb", "Sb", "Ga", "Ga", "Ga", "Ga", "Sb", "Ga", "Sb", "Ga", "Ga", "Sb", "Ga", "Sb", "Ga", "Ga", "Sb", "Sb", "Ga", "Sb", "Sb", "Ga", "Sb", "Ga", "Ga", "Sb", "Ga", "Sb", "Sb", "Ga", "Ir", "Zr", "Zr", "Ir", "Zr", "Ir", "Ir", "Ir", "Ir", "Ir", "Ir", "Ga", "Ir", "Ir", "Ir", "Zr", "Zr", "Zr", "Ir", "Ir", "Ir", "Ir", "Ir", "Ir", "Zr", "Zr", "Zr", "Ir", "Ir", "Ir", "Ir", "Ir", "Ir", "Ir", "Ir", "Ir", "Zr", "Zr", "Zr", "Ir", "Ir", "Ir", "Ir", "Ir", "Ir", "Ir", "Ir", "Ir", "Zr", "Zr", "Zr", "Ir", "Ir", "Ir", "Ir", "Ir", "Ir", "Ir", "Ir", "Ir", "Zr", "Zr", "Zr", "Ir", "Ir", "Ir"], "cartesian_positions_angstrom": [[1.195, 4.977, -15.82], [1.182, 9.083, -15.766], [5.474, 7.026, -15.776], [5.479, 11.132, -15.755], [5.486, 2.949, -15.751], [1.174, 0.887, -15.691], [8.072, 7.121, -15.014], [8.093, 2.88, -14.961], [8.11, 11.116, -14.88], [3.761, 9.079, -14.859], [3.823, 4.963, -14.841], [3.783, 0.914, -14.816], [6.334, 0.895, -14.104], [6.316, 9.088, -14.079], [6.48, 4.981, -14.03], [2.002, 6.994, -13.94], [2.097, 11.1, -13.869], [2.041, 2.992, -13.854], [0.326, 5.095, -13.415], [0.244, 9.046, -13.204], [4.754, 7.009, -13.208], [4.853, 2.993, -13.135], [4.816, 11.063, -13.103], [0.266, 0.974, -13.057], [2.724, 5.019, -12.505], [2.776, 0.906, -12.218], [2.614, 8.899, -12.183], [0.191, 11.099, -11.88], [0.594, 2.959, -11.722], [7.028, 8.22, -11.67], [6.664, 5.487, -11.616], [6.738, 0.9, -11.534], [4.308, 4.882, -10.221], [8.427, 4.58, -9.842], [6.279, 2.974, -9.801], [4.486, 10.964, -9.77], [2.398, 9.398, -9.448], [6.57, 9.43, -9.381], [0.163, 10.751, -9.291], [2.187, 1.862, -7.774], [4.334, 6.023, -7.68], [0.008, 6.109, -7.59], [2.216, 7.577, -7.585], [6.484, 7.584, -7.546], [6.429, 1.55, -7.539], [4.178, 0.144, -7.519], [0.131, 0.302, -7.402], [0.0, 10.731, -5.42], [0.0, 4.599, -5.42], [4.336, 10.731, -5.42], [4.336, 4.599, -5.42], [2.168, 3.066, -5.42], [2.168, 9.198, -5.42], [6.504, 3.066, -5.42], [6.504, 9.198, -5.42], [2.168, 1.533, -3.252], [2.168, 7.665, -3.252], [6.504, 1.533, -3.252], [6.504, 7.665, -3.252], [4.336, 6.132, -3.252], [4.336, 0.0, -3.252], [0.0, 6.132, -3.252], [0.0, 0.0, -3.252], [4.336, 4.599, -1.084], [4.336, 10.731, -1.084], [0.0, 4.599, -1.084], [0.0, 10.731, -1.084], [6.504, 9.198, -1.084], [6.504, 3.066, -1.084], [2.168, 9.198, -1.084], [2.168, 3.066, -1.084], [6.504, 7.665, 1.084], [6.504, 1.533, 1.084], [2.168, 7.665, 1.084], [2.168, 1.533, 1.084], [0.0, 0.0, 1.084], [0.0, 6.132, 1.084], [4.336, 0.0, 1.084], [4.336, 6.132, 1.084], [0.0, 10.731, 3.252], [0.0, 4.599, 3.252], [4.336, 10.731, 3.252], [4.336, 4.599, 3.252], [2.168, 3.066, 3.252], [2.168, 9.198, 3.252], [6.504, 3.066, 3.252], [6.504, 9.198, 3.252], [2.168, 1.533, 5.42], [2.168, 7.665, 5.42], [6.504, 1.533, 5.42], [6.504, 7.665, 5.42], [4.336, 6.132, 5.42], [4.336, 0.0, 5.42], [0.0, 6.132, 5.42], [0.0, 0.0, 5.42], [4.328, 10.656, 7.478], [2.084, 9.257, 7.496], [4.365, 4.544, 7.559], [2.146, 3.136, 7.559], [6.469, 9.174, 7.574], [8.598, 10.738, 7.591], [6.611, 3.071, 7.674], [0.027, 4.72, 7.786], [4.599, 0.05, 9.456], [4.129, 6.191, 9.591], [2.315, 1.41, 9.594], [1.989, 7.793, 9.646], [0.04, 0.081, 9.688], [6.376, 7.639, 9.734], [6.599, 1.661, 9.994], [8.526, 6.174, 10.25], [4.946, 10.821, 11.698], [2.514, 9.149, 11.869], [4.921, 8.032, 11.971], [4.333, 5.075, 12.072], [3.102, 1.198, 12.136], [0.421, 11.302, 12.297], [0.649, 3.209, 12.424], [0.551, 7.069, 12.702], [2.843, 11.262, 13.217], [7.182, 5.268, 13.279], [7.047, 1.019, 13.282], [2.942, 7.114, 13.295], [7.104, 9.228, 13.345], [3.104, 3.222, 13.446], [1.084, 9.203, 14.049], [1.076, 1.081, 14.055], [1.138, 5.141, 14.22], [5.505, 7.172, 14.217], [5.468, 11.294, 14.231], [5.488, 3.113, 14.505], [7.992, 3.099, 14.893], [8.036, 11.293, 14.994], [8.052, 7.18, 15.021], [3.715, 9.22, 15.013], [3.673, 0.992, 15.104], [3.695, 5.234, 15.215], [6.342, 5.167, 15.897], [6.319, 1.032, 15.892], [1.967, 11.25, 15.873], [6.326, 9.225, 15.9], [1.941, 3.073, 15.915], [1.962, 7.231, 15.916], [0.253, 9.245, 16.813], [0.25, 1.058, 16.78], [0.247, 5.135, 16.811], [4.586, 7.222, 16.837], [4.574, 11.261, 16.812], [4.537, 3.09, 16.871], [2.858, 9.244, 17.653], [2.839, 1.036, 17.682], [2.832, 5.155, 17.728], [7.19, 7.197, 17.682], [7.191, 11.266, 17.66], [7.172, 3.087, 17.631], [5.458, 9.247, 18.589], [5.455, 1.042, 18.568], [5.463, 5.151, 18.559], [1.113, 7.2, 18.576], [1.112, 11.275, 18.562], [1.105, 3.09, 18.568], [8.055, 9.236, 19.455], [8.058, 1.056, 19.438], [8.055, 5.145, 19.447], [3.724, 7.203, 19.447], [3.722, 11.271, 19.443], [3.714, 3.092, 19.451], [1.984, 9.242, 20.304], [1.986, 1.055, 20.318], [1.978, 5.15, 20.327], [6.336, 7.197, 20.319], [6.334, 11.277, 20.328], [6.338, 3.093, 20.293], [4.595, 9.244, 21.234], [4.604, 1.04, 21.206], [4.603, 5.154, 21.184], [0.248, 7.199, 21.231], [0.262, 11.28, 21.216], [0.262, 3.092, 21.209], [7.191, 9.258, 22.111], [7.195, 1.042, 22.104], [7.187, 5.143, 22.097], [2.869, 7.22, 22.061], [2.883, 11.268, 22.07], [2.888, 3.094, 22.069]]}, "structure_relaxed_in_r2scan": {"lattice_angstrom": [[8.672, 0.0, 0.0], [0.0, 12.264, 0.0], [-4.368, -1.898, 38.723]], "species": ["Ir", "Ir", "Ir", "Ir", "Ir", "Ir", "Zr", "Zr", "Zr", "Ir", "Ir", "Ir", "Ir", "Ir", "Ir", "Ir", "Ir", "Ir", "Ga", "Ir", "Zr", "Zr", "Zr", "Ir", "Ga", "Sb", "Sb", "Ga", "Ga", "Sb", "Ga", "Sb", "Sb", "Sb", "Ga", "Sb", "Ga", "Ga", "Sb", "Sb", "Ga", "Ga", "Sb", "Sb", "Sb", "Ga", "Ga", "Sb", "Sb", "Sb", "Sb", "Ga", "Ga", "Ga", "Ga", "Sb", "Sb", "Sb", "Sb", "Ga", "Ga", "Ga", "Ga", "Sb", "Sb", "Sb", "Sb", "Ga", "Ga", "Ga", "Ga", "Sb", "Sb", "Sb", "Sb", "Ga", "Ga", "Ga", "Ga", "Sb", "Sb", "Sb", "Sb", "Ga", "Ga", "Ga", "Ga", "Sb", "Sb", "Sb", "Sb", "Ga", "Ga", "Ga", "Ga", "Sb", "Ga", "Sb", "Ga", "Ga", "Sb", "Ga", "Sb", "Ga", "Ga", "Sb", "Sb", "Ga", "Sb", "Sb", "Ga", "Sb", "Ga", "Ga", "Sb", "Ga", "Sb", "Sb", "Ga", "Ir", "Zr", "Zr", "Ir", "Zr", "Ir", "Ir", "Ir", "Ir", "Ir", "Ir", "Ga", "Ir", "Ir", "Ir", "Zr", "Zr", "Zr", "Ir", "Ir", "Ir", "Ir", "Ir", "Ir", "Zr", "Zr", "Zr", "Ir", "Ir", "Ir", "Ir", "Ir", "Ir", "Ir", "Ir", "Ir", "Zr", "Zr", "Zr", "Ir", "Ir", "Ir", "Ir", "Ir", "Ir", "Ir", "Ir", "Ir", "Zr", "Zr", "Zr", "Ir", "Ir", "Ir", "Ir", "Ir", "Ir", "Ir", "Ir", "Ir", "Zr", "Zr", "Zr", "Ir", "Ir", "Ir"], "cartesian_positions_angstrom": [[1.19, 4.99, -15.82], [1.173, 9.099, -15.756], [5.474, 7.042, -15.735], [5.478, 11.13, -15.727], [5.485, 2.95, -15.736], [1.174, 0.892, -15.694], [8.071, 7.117, -15.027], [8.088, 2.899, -14.956], [8.11, 11.122, -14.889], [3.758, 9.083, -14.837], [3.821, 4.987, -14.828], [3.769, 0.921, -14.809], [6.328, 0.905, -14.108], [6.324, 9.099, -14.053], [6.471, 4.989, -14.035], [1.99, 7.002, -13.95], [2.074, 11.121, -13.882], [2.041, 2.987, -13.912], [0.322, 5.114, -13.41], [0.234, 9.062, -13.223], [4.748, 6.994, -13.179], [4.842, 3.01, -13.138], [4.784, 11.084, -13.101], [0.275, 0.974, -13.075], [2.701, 5.019, -12.524], [2.779, 0.936, -12.222], [2.629, 8.933, -12.229], [0.2, 11.108, -11.886], [0.552, 3.009, -11.808], [7.037, 8.242, -11.658], [6.712, 5.536, -11.63], [6.741, 0.89, -11.56], [4.329, 4.908, -10.265], [8.405, 4.55, -9.842], [6.24, 2.946, -9.804], [4.509, 10.978, -9.767], [2.44, 9.392, -9.443], [6.569, 9.425, -9.356], [0.171, 10.733, -9.313], [2.195, 1.866, -7.779], [4.338, 6.008, -7.682], [0.008, 6.113, -7.58], [2.222, 7.567, -7.584], [6.478, 7.575, -7.538], [6.419, 1.535, -7.536], [4.174, 0.127, -7.517], [0.131, 0.29, -7.413], [0.0, 10.731, -5.42], [0.0, 4.599, -5.42], [4.336, 10.731, -5.42], [4.336, 4.599, -5.42], [2.168, 3.066, -5.42], [2.168, 9.198, -5.42], [6.504, 3.066, -5.42], [6.504, 9.198, -5.42], [2.168, 1.533, -3.252], [2.168, 7.665, -3.252], [6.504, 1.533, -3.252], [6.504, 7.665, -3.252], [4.336, 6.132, -3.252], [4.336, 0.0, -3.252], [0.0, 6.132, -3.252], [0.0, 0.0, -3.252], [4.336, 4.599, -1.084], [4.336, 10.731, -1.084], [0.0, 4.599, -1.084], [0.0, 10.731, -1.084], [6.504, 9.198, -1.084], [6.504, 3.066, -1.084], [2.168, 9.198, -1.084], [2.168, 3.066, -1.084], [6.504, 7.665, 1.084], [6.504, 1.533, 1.084], [2.168, 7.665, 1.084], [2.168, 1.533, 1.084], [0.0, 0.0, 1.084], [0.0, 6.132, 1.084], [4.336, 0.0, 1.084], [4.336, 6.132, 1.084], [0.0, 10.731, 3.252], [0.0, 4.599, 3.252], [4.336, 10.731, 3.252], [4.336, 4.599, 3.252], [2.168, 3.066, 3.252], [2.168, 9.198, 3.252], [6.504, 3.066, 3.252], [6.504, 9.198, 3.252], [2.168, 1.533, 5.42], [2.168, 7.665, 5.42], [6.504, 1.533, 5.42], [6.504, 7.665, 5.42], [4.336, 6.132, 5.42], [4.336, 0.0, 5.42], [0.0, 6.132, 5.42], [0.0, 0.0, 5.42], [4.334, 10.647, 7.455], [2.086, 9.268, 7.477], [4.365, 4.539, 7.575], [2.137, 3.118, 7.576], [6.46, 9.159, 7.561], [8.586, 10.732, 7.584], [6.622, 3.07, 7.673], [0.027, 4.73, 7.796], [4.628, 0.028, 9.422], [4.133, 6.225, 9.591], [2.34, 1.374, 9.602], [1.98, 7.824, 9.621], [0.012, 0.103, 9.657], [6.368, 7.684, 9.742], [6.577, 1.681, 10.016], [8.516, 6.223, 10.222], [4.932, 10.841, 11.709], [2.521, 9.128, 11.876], [4.905, 8.1, 12.002], [4.328, 5.13, 12.158], [3.103, 1.196, 12.144], [0.414, 11.305, 12.329], [0.615, 3.215, 12.451], [0.561, 7.032, 12.662], [2.832, 11.263, 13.237], [7.216, 5.222, 13.314], [7.062, 1.054, 13.316], [2.921, 7.132, 13.333], [7.114, 9.201, 13.361], [3.068, 3.213, 13.457], [1.095, 9.195, 14.056], [1.099, 1.092, 14.073], [1.148, 5.131, 14.24], [5.504, 7.14, 14.184], [5.467, 11.302, 14.224], [5.489, 3.113, 14.514], [8.013, 3.096, 14.948], [8.045, 11.309, 14.947], [8.045, 7.161, 14.998], [3.719, 9.218, 15.047], [3.681, 1.002, 15.104], [3.694, 5.212, 15.229], [6.332, 5.148, 15.902], [6.319, 1.039, 15.895], [1.968, 11.251, 15.852], [6.327, 9.208, 15.879], [1.956, 3.076, 15.949], [1.979, 7.216, 15.923], [0.251, 9.238, 16.804], [0.26, 1.046, 16.798], [0.248, 5.141, 16.827], [4.586, 7.215, 16.842], [4.574, 11.256, 16.809], [4.547, 3.082, 16.888], [2.852, 9.242, 17.669], [2.843, 1.033, 17.692], [2.829, 5.147, 17.733], [7.196, 7.202, 17.693], [7.189, 11.257, 17.662], [7.173, 3.084, 17.642], [5.458, 9.242, 18.577], [5.458, 1.028, 18.569], [5.46, 5.151, 18.558], [1.117, 7.199, 18.574], [1.111, 11.27, 18.567], [1.107, 3.091, 18.584], [8.06, 9.236, 19.44], [8.063, 1.048, 19.442], [8.054, 5.142, 19.453], [3.724, 7.2, 19.442], [3.717, 11.27, 19.432], [3.721, 3.089, 19.465], [1.986, 9.238, 20.315], [1.989, 1.049, 20.323], [1.979, 5.143, 20.337], [6.327, 7.196, 20.316], [6.33, 11.265, 20.325], [6.334, 3.088, 20.288], [4.599, 9.243, 21.213], [4.604, 1.035, 21.193], [4.608, 5.15, 21.171], [0.246, 7.195, 21.206], [0.257, 11.277, 21.204], [0.253, 3.09, 21.201], [7.197, 9.241, 22.1], [7.194, 1.042, 22.085], [7.19, 5.142, 22.098], [2.859, 7.213, 22.045], [2.88, 11.268, 22.063], [2.876, 3.091, 22.047]]}}], "notes_on_the_results": {"notes": ["the search could add or remove atoms at the chemical potentials given, as if from a reservoir, and the interface energy includes what that gained; had the two crystals been their only source, with pure elements left over, the same cells would give 0.93 J/m², or less if those elements reacted in turn", "the calculated gap is 0.2 to 0.4 eV narrower than the measured one"]}, "run_times": ["structure search with the learned potential PET-MAD, 2 runs (156 to 185 atoms): 1,158 to 1,197 s each on 16 vCPUs (AMD EPYC).", "r²SCAN relaxation in our DFT code (185 atoms): 156 s on 60 vCPUs (AMD EPYC).", "r²SCAN single point in our DFT code (185 atoms): 795 s on 60 vCPUs (AMD EPYC)."]}